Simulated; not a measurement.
{"formula": "CdS", "space_group": "P6_3mc", "property": "phonon-limited carrier mobility", "of": {"carriers": "holes"}, "method": {"name": "Iterated Boltzmann equation with all phonons and electron–phonon matrix elements in PBEsol at the structure given, dipoles and quadrupoles included, on bands that our own script fitted to HSE06's, with spin–orbit coupling in the bands but not in the permittivities", "program": "ABINIT 10.8.3, and our DFT code for HSE06's bands", "known_error": "It leaves out defects, dopants and two-phonon scattering, and in our tests on ten mobilities it gave 0.7 to 3.2 times the measured value, and typically 1.7 times."}, "notes": ["The conductivity mass is the harmonic mean over three axes.", "Values without an axis are means over directions.", "The acoustic phonons' share is that of the resistivity's mean over directions, on the coarser mesh of wavevectors.", "The remaining notes are on the crystal's structure and ground state.", "The gap in r²SCAN+rVV10 is typically 20 to 30% too narrow, by our tests."], "structure": {"cell": {"a": 4.146, "c": 6.731}, "sites": [["Cd", "2b", "1/3", "2/3", 0], ["S", "2b", "1/3", "2/3", 0.3773]], "relaxed_in": "r²SCAN+rVV10", "starting_structure": "a measured one from the Crystallography Open Database"}, "values": {"drift_mobility_300K_cm2_per_V_s": 28, "drift_mobility_by_axis_300K_cm2_per_V_s": {"a": 30, "c": 22}, "weighted_mobility_300K_cm2_per_V_s": 45, "diffusion_coefficient_300K_cm2_per_s": 0.72, "momentum_relaxation_time_300K_fs": 20, "acoustic_branches_share_of_resistance_to_nearest_5_percent": 10, "conductivity_mass_300K_in_electron_masses": 1.3, "conductivity_mass_by_axis_300K_in_electron_masses": {"a": 1.2, "c": 1.5}, "density_of_states_mass_of_all_valleys_300K_in_electron_masses": 1.4, "effective_density_of_states_300K_1e19_per_cm3": 4.1, "modelled_seebeck_coefficient_at_1e18_per_cm3_300K_microvolt_per_K": 530, "modelled_highest_power_factor_300K_microwatt_per_cm_K2": 9.4, "electronic_permittivity": 5.3, "static_permittivity": 8.8, "highest_phonon_energy_meV": 37}, "measured": ["The measured static permittivity is 8.73, along c (quoted by Planelles et al., arXiv:1611.00973, 2016).", "The measured static permittivity is 8.28, in the basal plane (quoted by Planelles et al., arXiv:1611.00973, 2016).", "The measured electronic permittivity is 5.25 (quoted by Riemelmoser et al., Nature Communications, 2026).", "A static permittivity can change greatly with temperature where a phonon is soft."], "ground_state": {"method": "r²SCAN+rVV10", "program": "our DFT code", "energy_above_hull_meV_per_atom": 0, "magnetic_order": "none"}, "notes_on_the_results": {"notes": ["The holes lie in one valley at Γ. The band nearest the gap holds 83% of the holes, and the next bands hold the rest.", "The permittivities are PBEsol's, with its gap widened by 1.16 eV, as much as HSE06 widens it between PBEsol's edges. 1/ε∞ − 1/ε₀, together with the polar phonons' energy, sets how strongly those of long wavelength scatter. At shorter wavelengths the scattering keeps more of PBEsol's own screening.", "The Seebeck coefficient and the power factor are from a model with these carriers alone, in which the conductivity is a power of the energy, fitted to the Boltzmann equation's solution. The power factor is the highest within the doping that the model covers, at about 10²⁰ per cm³. The power factor is still rising there, but the model covers no higher doping. The model leaves out scattering by dopants, screening by their carriers, and phonon drag. In our tests on 19 samples of seven crystals, within the doping that it covers, it gave 0.3 to 1.4 times the measured Seebeck coefficients, and typically 0.8 times. It gave 1.2 to 6 times four measured power factors.", "With PBEsol's own bands (conductivity mass 1.3 mₑ) and electronic permittivity (6.4), the mobility would be about the same. With a third as many wavevectors for the carriers, the mobility changes by under 2%. That is for the mean. The coarser mesh gives 30 in the basal plane and 23 along c."]}, "run_times": {"this_property": ["ABINIT, PBEsol search for band valleys with its ground state (4 atoms, bands with spin–orbit coupling): 5.3 min on 32 vCPUs (AMD EPYC).", "ABINIT, PBEsol DFPT electron–phonon coupling with its ground state and iterative Boltzmann mobilities (4 atoms, 48-point q-mesh, k-meshes up to 46×46×24 near the band edge, bands with spin–orbit coupling): 31 min on 60 vCPUs (AMD EPYC)."]}}